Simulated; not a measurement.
{"formula": "KMgF3", "space_group": "Pm-3m", "property": "point defect", "of": {"defect": "O on F's site"}, "method": {"name": "r²SCAN supercell at one k-point, searched from several starting structures in PBEsol, relaxed in VASP, given its energies by single points in our DFT code, corrected for its size, and set against HSE06's band edges", "program": "VASP 6.6.1 for the supercells' structures, with our DFT code for their energies, our DFT code for the band edges and the permittivity, and pydefect 0.10.1 for the correction", "known_error": "Twenty-four acceptors' levels were 0.26 eV from measured ones on average, and mostly too deep; formation energies were 0.5 eV off for Schottky and Frenkel pairs, nearly all in halides, and a like calculation of neutral oxygen vacancies was 0.8 eV off. All those tests but the oxygen vacancies' had VASP's energies for the supercells, and not our DFT code's. The cells weren't relaxed again in our DFT code, which would usually change the energies only slightly. A capture's relaxation and emission peak are more sensitive to that."}, "notes": ["Charges from +1 to −1 were calculated, in a supercell of 60 atoms whose images lie 9.8 Å apart. There, at one mean-value k-point, away from Γ, VASP relaxed ten defect structures with PBEsol, and then, with r²SCAN, the best at each charge that the defect held. A relaxation stops, often at its first step in the second functional, once it is predicted to gain under 4 meV more in the first or 8 meV in the second, and that gain is counted. One that runs out of steps may have up to 50 meV left. The size correction (after Kumagai and Oba) uses a static permittivity of 6.2.", "Each charge's spin was chosen at a k-point that splits degenerate levels, and in PBEsol unless another came close there, so a higher one may be the true one. Only the nearest neighbours are listed, so longer bonds may be left out. HSE06 often makes so wide a gap too narrow, by a few tenths of an eV or, in the widest, by over 2 eV, so levels may lie further from one edge or both than is given, and one just inside the true gap may be missed. The edges' error also passes into the formation energies of charged states, and of those with a shallow or localised carrier.", "The remaining notes are on the crystal's structure and ground state.", "The gap of a halide in r²SCAN is typically 25 to 35% too narrow, by our tests."], "values": {"host_band_gap_eV": 9.61, "stable_charges": [1, 0, -1], "transition_levels": [{"charges": "+1/0", "above_valence_band_eV": 1.69, "below_conduction_band_eV": 7.92}, {"charges": "0/-1", "above_valence_band_eV": 4.91, "below_conduction_band_eV": 4.7}], "formation_energy_with_fermi_level_at_valence_band_top_eV": {"+1": -0.01, "0": 1.68, "-1": 6.59}, "formation_energy_with_fermi_level_in_mid_gap_eV": 1.68, "growth_for_these_energies": {"favours_the_defect": "most", "chemical_potentials_from_elements_at_0_K_eV": {"O": -1.1, "F": -3.57}, "in_equilibrium_with": ["O₂ gas at 1000 K and 1 bar", "solid MgO from the Materials Project", "solid K₃Mg₂F₇ (structure by analogy)"]}, "unpaired_electrons": {"+1": 2, "0": 1, "-1": 0}, "capture_of_a_carrier": {"charge_before": -1, "captures": "hole", "zero_phonon_line_eV": 4.91, "relaxation_energy_eV": null, "mean_phonon_energy_meV": null, "huang_rhys_factor": null, "classical_barrier_to_nonradiative_capture_eV": null, "emission_peak_if_radiative_eV": null, "emission_width_at_300_K_eV": null}}, "structure": {"cell": {"a": 3.981}, "sites": [["K", "1a", 0, 0, 0], ["Mg", "1b", 0.5, 0.5, 0.5], ["F", "3c", 0, 0.5, 0.5]], "relaxed_in": "r²SCAN", "starting_structure": "a measured one from the Crystallography Open Database"}, "ground_state": {"method": "r²SCAN", "program": "our DFT code", "energy_above_hull_meV_per_atom": 0, "magnetic_order": "none"}, "notes_on_the_results": {"notes": ["Aligned by the mean electrostatic potential, HSE06's valence-band top lies 1.09 eV below r²SCAN's, and its conduction-band bottom 0.22 eV above r²SCAN's, whose gap is 8.30 eV with the supercell's settings. Unless it is said below, a deep level stays put while those edges move, so its depth changes by that edge's shift.", "The formation energies and levels are from single points in our DFT code with r²SCAN, at the same k-point, on the structures that VASP relaxed: the perfect cell's and the defect's at charges of +1, 0 and −1. The elements' energies are our DFT code's too, as the chemical potentials are. The structures, the spins, the orbitals that decide which states count and the relaxation that follows a capture are VASP's. So are r²SCAN's own gap and band edges above, and the energy by which the perfect crystal traps a carrier, which therefore compares only roughly with the energies here.", "At a charge of −1, it has 2 Mg at 1.91 Å and 4 K at 2.69 Å, where F had 2 Mg at 1.99 Å and 4 K at 2.81 Å. At a charge of 0, with one unpaired electron and 91% of the atoms' spin on one O, it has 2 Mg at 2.03 Å and 4 K at 2.82 Å, where F had 2 Mg at 1.99 Å and 4 K at 2.81 Å. At a charge of +1, with two unpaired electrons and 81% of the atoms' spin on one O, it has 2 Mg at 2.16 Å and 4 K at 2.96 Å, where F had 2 Mg at 1.99 Å and 4 K at 2.81 Å.", "At a charge of −1 the defect can capture a hole from the valence-band top, which frees 4.91 eV. The energy that the atoms then give to phonons is too sensitive to the small forces that were left on the initial structure, so it isn't given, and nor is what follows from it. Any error in HSE06's gap passes into these energies. The hole is taken from its band's edge, though by this method it first traps itself in this crystal, by 1.33 eV, which would lower the zero-phonon line by as much.", "F₂ and O₂ are taken as no richer than at 1000 K and 1 bar, and all else is at 0 K. With the Fermi level less than 0.01 eV above the valence-band top, or less than 3.02 eV below the conduction-band bottom, its energy is below zero, so it would form until it had pushed the Fermi level back."]}, "run_times": {"this_property": ["Our DFT code, r²SCAN single point (5 atoms, 128 k-points): 5 s on 4 vCPUs (AMD EPYC).", "Our DFT code, HSE06 single point with band energies (5 atoms, 5×5×5 k-mesh, bands at 1 k-point): 14 s on 16 vCPUs (AMD EPYC).", "Our DFT code, r²SCAN single point with band energies (5 atoms, 250 k-points, bands at 4 k-points): 5 s on 4 vCPUs (AMD EPYC).", "Our DFT code, r²SCAN DFPT Γ-point phonons, permittivity and Born charges with their ground state (5 atoms, 128 k-points, further k-points of its own for the field's response): 13 s on 4 vCPUs (AMD EPYC).", "pydefect, finite-size charge corrections, 10 runs: 2 to 3 s each on 4 vCPUs (AMD EPYC), summing to 24 s.", "Our DFT code, r²SCAN single point, 4 runs (60 atoms, 1 k-point): from 11 s to 40 s (spin-polarised) on 4 vCPUs (Intel Xeon), summing to 97 s.", "Its runs, timed or not, include those on the perfect crystal, and any on an element, but not those behind its hull of competing phases."]}}